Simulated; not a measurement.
{"formula": "ZrCu2Al4", "space_group": "P2_1/m", "property": "relaxed structure and formation energy", "method": {"name": "r²SCAN", "program": "dft", "known_error": "On alloys and other crystals with few anions or none in our tests, it missed measured formation enthalpies by 0.05 eV per atom and volumes by 1.5% on average. Its competing phases and elements may have used any of our builds. Put on one zero, their energies agreed within 0.13 meV per atom in nine of ten, but about one magnetic run in fifty ended in another state."}, "notes": ["A learned potential took the relaxation's first steps, and DFT finished it. No distortion of lower symmetry was looked for, except any that an order of spins or orbitals brings, so the crystal may be unstable against one.", "The hull is built from a list of measured and predicted phases of these elements, in the same method. Most of those were relaxed by a learned potential and then loosely by DFT, which in a few left the potential's cell as it was.", "In our tests the cohesive energies of 22 transition metals missed by 0.4 eV per atom on average, and a compound carries its elements' errors in proportion.", "The states at the Fermi level are averaged over about 0.1 eV.", "A label such as Cu1 counts that element's sites, in the structure's order.", "The formation energy is relative to ω-Zr (lower in r²SCAN than its usual form), fcc Cu and fcc Al.", "Our list of phases has no other structure of this formula, so none was compared."], "structure": {"cell": {"a": 6.409, "b": 4.054, "c": 8.764, "beta": 109.63}, "sites": [["Zr", "2e", 0.143, 0.25, 0.2808], ["Cu", "2e", 0.7162, 0.25, 0.9188], ["Cu", "2e", 0.7207, 0.25, 0.4358], ["Al", "2e", 0.1006, 0.25, 0.6173], ["Al", "2e", 0.1156, 0.25, 0.9384], ["Al", "2e", 0.5132, 0.25, 0.6224], ["Al", "2e", 0.5561, 0.25, 0.1397]], "relaxed_in": "r²SCAN", "before_relaxation": {"source": "a calculated one from the Alexandria database", "space_group": "P2_1/m", "cell": {"a": 6.46, "b": 4.084, "c": 8.831, "beta": 109.6}, "sites": [["Zr", "2e", 0.1441, 0.25, 0.2814], ["Cu", "2e", 0.7159, 0.25, 0.9198], ["Cu", "2e", 0.7202, 0.25, 0.435], ["Al", "2e", 0.1004, 0.25, 0.6187], ["Al", "2e", 0.1136, 0.25, 0.9376], ["Al", "2e", 0.514, 0.25, 0.6234], ["Al", "2e", 0.5544, 0.25, 0.1387]]}}, "values": {"formation_energy_eV_per_atom": -0.374, "energy_above_hull_meV_per_atom": 57, "cohesive_energy_eV_per_atom": 4.35, "band_gap_eV": 0.0, "states_at_fermi_level_per_eV_per_atom": 0.16, "unenhanced_sommerfeld_coefficient_mJ_per_K2_per_mol_of_atoms": 0.37, "density_g_per_cm3": 5.05, "volume_Å3_per_atom": 15.32, "magnetic_order": "none", "dimensions_of_bonding": 3, "is_polar": false, "nearest_neighbours_Å": {"Cu–Al": 2.42, "Zr–Al": 2.88}, "neighbours": {"Zr": "11 Al at 2.88 to 3.54 Å and 7 Cu at 3.01 to 3.49 Å", "Cu1": "7 Al at 2.44 to 2.61 Å and 2 Zr at 3.01 Å", "Cu2": "7 Al at 2.42 to 2.47 Å and 2 Zr at 3.10 Å", "Al1": "3 Cu (1 at 2.42 and 2 at 2.45 Å), 4 Al (1 at 2.63, 1 at 2.78 and 2 at 2.87 Å) and 3 Zr (2 at 2.88 and 1 at 3.05 Å)", "Al2": "3 Cu (2 at 2.44 and 1 at 2.51 Å), 6 Al (2 at 2.78, 2 at 2.92 and 2 at 3.16 Å) and 3 Zr (2 at 2.90 and 1 at 2.95 Å)", "Al3": "4 Cu (1 at 2.43, 2 at 2.47 and 1 at 2.48 Å), 5 Al (1 at 2.63, 2 at 2.91 and 2 at 3.05 Å) and 3 Zr (2 at 2.90 and 1 at 3.13 Å)", "Al4": "4 Cu (1 at 2.45, 1 at 2.48 and 2 at 2.61 Å), 9 Al at 2.78 to 3.22 Å and 2 Zr at 3.28 and 3.54 Å"}, "shortest_distances_of_other_pairs_Å": {"Cu–Cu": 3.94}, "lowest_mixture_of_other_formulas": [{"formula": "ZrCu6Al6", "space_group": "Immm", "share_of_atoms": 0.619, "formation_energy_eV_per_atom": -0.373, "structure_is_from": "Alexandria"}, {"formula": "ZrAl3", "space_group": "I4/mmm", "share_of_atoms": 0.381, "formation_energy_eV_per_atom": -0.525, "structure_is_from": "the Materials Project"}], "energy_above_that_mixture_meV_per_atom": 57}, "notes_on_the_results": {"notes": ["No lower state came from starting with parallel or opposed spins.", "Its electrons could fill whole bands, but these overlap the next by at least 0.85 eV."]}, "run_times": {"relaxation_and_ground_state": ["The learned potential PET-MAD, first guess at the structure, which DFT may not use (14 atoms): 11 s on 4 vCPUs (AMD EPYC).", "r²SCAN single point, 3 runs (14 atoms): from 11 s (168 k-points, light settings) to 17 s (50 k-points, spin-polarised) on 4 vCPUs (AMD EPYC), summing to 42 s.", "r²SCAN single point, 9 runs: from 9 s (14 atoms, 144 k-points, spin-polarised, light settings) to 25 s (28 atoms, 84 k-points, spin-polarised, light settings) on 16 vCPUs (AMD EPYC), summing to 2.3 min.", "r²SCAN relaxation, 2 runs (14 atoms): 15 s (180 k-points, 5 steps) and 21 s (384 k-points, 4 steps) on 16 vCPUs (AMD EPYC).", "r²SCAN single point with band energies (14 atoms, 240 k-points, bands at 306 k-points): 16 s on 16 vCPUs (AMD EPYC).", "Together these used 54 vCPU-minutes."]}}